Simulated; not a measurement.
{"formula": "BaAg4Sb2", "space_group": "P4_2/mnm", "property": "Bader charges", "method": {"name": "r²SCAN, with Bader's analysis of the density", "program": "our DFT code", "known_error": "In our tests on over 100 crystals, our DFT code's and VASP's mean charges of an element differed by 0.01 e in the median, and by about 0.3 e at most, in perchlorates, where our DFT code's match a calculation with all the electrons."}, "notes": ["A Bader charge is not an oxidation state: in a salt it's usually smaller, and in an alloy it also counts how the atoms share the space.", "Our own script averages the atoms' charges, and gives any maximum of the density on a bond between two like atoms of a non-metal or metalloid to those atoms.", "Electrons between the atoms, as in an electride, count as an atom's unless the density has a maximum there.", "The values leave out spin–orbit coupling."], "values": {"mean_charges_e": {"Ba": 1.29, "Ag": -0.04, "Sb": -0.57}, "mean_basin_volumes_Å3": {"Ba": 26.6, "Ag": 21.0, "Sb": 29.8}}, "structure": {"cell": {"a": 8.629, "c": 4.571}, "sites": [["Ba", "2a", 0, 0, 0], ["Ag", "8i", 0.1508, 0.5861, 0], ["Sb", "4f", 0.2815, 0.2815, 0]], "relaxed_in": "r²SCAN", "starting_structure": "a calculated one from the Alexandria database"}, "ground_state": {"method": "r²SCAN", "program": "our DFT code", "energy_above_hull_meV_per_atom": 46, "magnetic_order": "none"}, "notes_on_the_results": {"notes": ["The remaining notes are on the crystal's structure and ground state.", "Another structure of this formula, one built by analogy with a form of SrAg₄Sb₂, in space group R-3m, lies 23 meV per atom below the crystal."]}, "run_times": {"this_property": ["Our DFT code, r²SCAN single point with Bader charges (14 atoms, 252 k-points): 45 s on 4 vCPUs (Intel Xeon)."]}}